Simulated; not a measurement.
{"formula": "C8H8Cl2CoN4S2", "space_group": "C2/c", "property": "band gap", "method": {"name": "HSE06, without phonons or spin–orbit coupling", "program": "dft", "known_error": "In our tests on 44 magnetic insulators of 3d metals, HSE06 missed the measured gap, mostly an edge of absorption, by 0.7 eV on average, and was usually too wide."}, "notes": ["The least direct gap is taken within one spin.", "HSE06's band edges were sought on its k-mesh, at points where the ground state's bands lie at or near their edges, and where its own levels pointed to a narrower gap. So a place that symmetry doesn't fix is usually taken from those bands, and is only rough.", "Excitations within a partly filled d shell can absorb light far below this gap.", "Coordinates of k are in the reciprocal axes of the conventional cell.", "The remaining notes are on the crystal's structure and ground state.", "r²SCAN+rVV10 can choose the wrong magnetic order, or give one to a crystal that really has none."], "caution": "The crystal's structure or ground state is in some doubt; see the notes after the results.", "structure": {"cell": {"a": 12.446, "b": 8.075, "c": 13.728, "beta": 115.48}, "sites": [["Co", "4e", 0, 0.1344, 0.25], ["C", "8f", 0.0426, 0.2339, 0.9613], ["C", "8f", 0.0556, 0.3327, 0.5908], ["C", "8f", 0.0648, 0.1816, 0.0647], ["C", "8f", 0.095, 0.334, 0.4355], ["N", "8f", -0.0027, 0.2273, 0.1136], ["N", "8f", 0.1196, 0.3817, 0.5387], ["H", "8f", 0.0861, 0.3758, 0.6732], ["H", "8f", 0.0971, 0.1944, 0.9219], ["H", "8f", 0.1377, 0.0984, 0.11], ["H", "8f", 0.1962, 0.4496, 0.5814], ["S", "8f", 0.1716, 0.3998, 0.3685], ["Cl", "8f", 0.156, 0.0522, 0.7927]], "relaxed_in": "r²SCAN+rVV10", "starting_structure": "a measured one from the Crystallography Open Database"}, "values": {"band_gap_eV": 3.17, "gap_type": "between opposite spins", "valence_top_at": "zone-boundary point k = (1, 0, 0)", "conduction_bottom_at": "zone-boundary point k = (0.5, 0.5, 0)", "least_direct_gap_eV": 3.23, "least_direct_gap_at": "near k = (0, 0.4, 0)"}, "ground_state": {"method": "r²SCAN+rVV10", "program": "dft", "energy_above_hull_meV_per_atom": 255, "band_gap_eV": 1.71, "magnetic_order": "ferromagnetic", "kind_of_order_is_decided_in_this_method": false}, "notes_on_the_results": {"notes": ["The valence top is in the majority spin, and the conduction bottom in the other.", "The remaining notes are on the crystal's structure and ground state.", "The magnetic order is undecided, since the lowest states are too close to rank with confidence. The spins lie 7.2 Å or more apart and hardly couple, so they would be paramagnetic at all but the lowest temperatures.", "The gap depends on the order: in r²SCAN+rVV10 and on the same k-points, another state, with opposed spins and no net moment, has a gap that is 0.12 eV wider."]}, "run_times": {"this_property": ["HSE06 single point with band energies (50 atoms, 15 k-points, bands at 5 k-points, spin-polarised): 68 s on 16 vCPUs (Intel Xeon)."]}}